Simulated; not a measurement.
{"formula": "K3Eu(PO4)2", "space_group": "P2_1/m", "property": "orbital make-up of the electronic states", "method": {"name": "r²SCAN, with Löwdin's projections of the states", "program": "our DFT code", "known_error": "In our tests on 61 crystals, our DFT code and VASP agreed within 0.05 eV on a centre and 1 point on a share nine times in ten, but another choice of orbitals often changes a share by 10 to 60% of itself, and typically moves a centre by 0.1 eV, or by 0.3 for an early metal's d and 0.7 for a metal's p."}, "notes": ["Our DFT code projects the states on free atoms' orbitals, made orthogonal by Löwdin's method, and our own script averages over energy, so counts and shares are approximate.", "A shell's centre is the mean energy of the middle 80% of its filled states, over all its element's atoms, and its marks are the means around their 10% and 90% points. Its count includes its share of the bonds, so a formally empty shell has one too.", "What a shell has below the lowest energy that is counted, as in the 2s bands of N, O and F, is left out, so its count can be short.", "Energies are from the valence-band top, and states are counted down to −12 eV, or −17 for K 3p. A shell may have gaps between its marks, so its centre is a mean and needn't be a level. Weight in a distant band can pull a mark far out, and the centre too.", "The shares of the highest filled and the lowest empty state are means over any states that are degenerate with them. Those within 0.3 eV can differ, since a flatter band nearby can outweigh that state.", "The rest of the states lies in shells that aren't named, such as most elements' outer s, or in no orbital, as between the atoms. Most metals' empty p shells aren't projected on, so their neighbours' counts and shares take in part of that weight.", "The d shell of Eu is wide enough to take in part of the neighbours' states, so its weight in the filled states can be too high.", "These states are calculated without spin–orbit coupling, which would split Eu 4f.", "The remaining notes are on the crystal's structure and ground state.", "r²SCAN puts Eu's filled 4f levels too high, which narrows the gap of a compound of divalent Eu or closes it, and its volume can be 5% too small. It also binds trivalent Eu too weakly, by about 0.6 eV for each Eu atom beyond its usual error, in our test against measurement.", "Beside the open 4f shell of trivalent Ce, Eu or Yb, the gap in r²SCAN usually opens at the 4f levels, and was 4 to 8 times too narrow in our tests on five oxides.", "r²SCAN can choose the wrong magnetic order, or give one to a crystal that really has none."], "caution": "The crystal's structure or ground state is in some doubt; see the notes after the results.", "structure": {"cell": {"a": 7.391, "b": 5.668, "c": 9.479, "beta": 90.76}, "sites": [["K", "2e", 0.0071, 0.25, 0.1907], ["K", "2e", 0.3014, 0.25, 0.9177], ["K", "2e", 0.8632, 0.25, 0.5908], ["Eu", "2e", 0.5076, 0.25, 0.2896], ["P", "2e", 0.3095, 0.25, 0.5727], ["P", "2e", 0.7346, 0.25, 0.9115], ["O", "2e", 0.2154, 0.25, 0.4259], ["O", "2e", 0.5143, 0.25, 0.5455], ["O", "2e", 0.6754, 0.25, 0.0676], ["O", "2e", 0.9401, 0.25, 0.8993], ["O", "4f", 0.2553, 0.028, 0.6569], ["O", "4f", 0.3443, 0.5275, 0.162]], "relaxed_in": "r²SCAN", "starting_structure": "a measured one from the Crystallography Open Database"}, "values": {"filled_shells": {"K 3p": {"electrons_per_atom": 6.0, "centre_eV": -11.48, "lower_mark_eV": -11.8, "upper_mark_eV": -11.2}, "Eu 5d": {"electrons_per_atom": 1.2, "centre_eV": -3.45, "lower_mark_eV": -6.6, "upper_mark_eV": -0.9}, "Eu 4f": {"electrons_per_atom": 6.2, "centre_eV": -0.98, "lower_mark_eV": -1.7, "upper_mark_eV": -0.3}, "P 3p": {"electrons_per_atom": 1.1, "centre_eV": -4.77, "lower_mark_eV": -5.2, "upper_mark_eV": -3.2}, "O 2p": {"electrons_per_atom": 5.0, "centre_eV": -2.43, "lower_mark_eV": -5.5, "upper_mark_eV": -0.4}}, "shares_within_0.3_eV_of_the_valence_band_top_percent": {"O 2p": 84, "Eu 4f": 14, "the rest": 1}, "shares_within_0.3_eV_of_the_conduction_band_bottom_percent": {"Eu 4f": 84, "O 2p": 14, "the rest": 1}, "shares_of_the_highest_filled_state_percent": {"O 2p": 94, "Eu 4f": 5, "the rest": 1}, "shares_of_the_lowest_empty_state_percent": {"Eu 4f": 91, "O 2p": 7, "the rest": 1}, "other_spins_edge_below_the_valence_band_top_eV": 0.07, "other_spins_edge_above_the_conduction_band_bottom_eV": 3.94, "top_and_bottom_have_opposite_spins": false}, "ground_state": {"method": "r²SCAN", "program": "our DFT code", "energy_above_hull_meV_per_atom": 0, "magnetic_order": "ferromagnetic", "kind_of_order_is_decided_in_this_method": false}, "notes_on_the_results": {"notes": ["The highest energy at which K 3p holds most of the states is −11.20 eV, and the next band begins 3.65 eV above that.", "The remaining notes are on the crystal's structure and ground state.", "Learned potentials relaxed some other structures of this formula and put them higher, and DFT didn't calculate them, so one may still be lower.", "Its Eu has a moment of about 6 μB, which marks it as trivalent, or nearly so. The real trivalent ion has no moment in its ground state, since its orbital moment, which is left out here, cancels its spin. r²SCAN also puts its one empty majority-spin 4f level at or just above the Fermi level, which closes any real gap or makes it far too narrow.", "The magnetic order is undecided, since the lowest states are too close to rank with confidence."]}, "run_times": {"this_property": ["Our DFT code, r²SCAN single point with density of states (28 atoms, 60 k-points, 480-point k-mesh for the density of states, spin-polarised): 2.1 min on 16 vCPUs (AMD EPYC)."]}}